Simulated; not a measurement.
{"formula": "Cu2CoSnS4", "space_group": "I-42m", "property": "the electronic and static permittivities, Born charges and optical vibrations at Γ", "method": {"name": "the dielectric response, starting from the crystal as relaxed in r²SCAN+rVV10", "program": "our DFT code", "run_in": "r²SCAN+rVV10, with PBEsol+U's ε∞", "by_quantity": ["birefringence: PBEsol+U, on the structure from r²SCAN+rVV10, of the electrons alone, at long wavelengths; in size", "electronic permittivity: PBEsol+U, on the structure from r²SCAN+rVV10", "refractive index: PBEsol+U, on the structure from r²SCAN+rVV10, of the electrons alone, at long wavelengths"], "in_general": "Perturbation theory gives the electronic permittivity and, except in most magnets, the Born charges. Where it can't take the ground state's functional, another stands in. Harmonic vibrations give the ions' part. Against measurements, r²SCAN's electronic permittivity was typically 5% off (HSE06's 2%), at worst 31% high or 66% low, and the top frequency 3%. Across 120 crystals, r²SCAN's static permittivity was typically 4% off below 20, and 21% above. Our DFT code gives the electrons' response and force constants. A repeat uses VASP. Our own scripts take slopes where runs give only forces or Berry phases, impose symmetry and sum rules, find the modes, and apply Gonze and Lee's formulas."}, "caution": "Some of these results are doubtful; see the notes after them.", "structure": {"cell": {"a": 5.353, "c": 10.665}, "sites": [["Cu", "4d", 0, 0.5, 0.25], ["Co", "2a", 0, 0, 0], ["Sn", "2b", 0, 0, 0.5], ["S", "8i", 0.2359, 0.2359, 0.1317]], "relaxed_in": "r²SCAN+rVV10", "starting_structure": "a measured one from the Crystallography Open Database"}, "values": {"electronic_permittivity": "12.92 (in PBEsol+U, on the structure from r²SCAN+rVV10)", "static_permittivity": 14.7, "refractive_index": "3.594 (in PBEsol+U, on the structure from r²SCAN+rVV10)", "birefringence": "0.098 (in PBEsol+U, on the structure from r²SCAN+rVV10)", "lowest_optical_vibration_at_Γ_in_cm⁻¹": "80 (in r²SCAN+rVV10)", "highest_vibration_at_Γ_without_the_longitudinal_shift_in_cm⁻¹": "350 (in r²SCAN+rVV10)", "highest_vibration_at_Γ_with_the_longitudinal_shift_in_cm⁻¹": 351}, "notes_on_the_results": {"notes": ["Our DFT code calculated the vibrations at Γ and the Born charges in r²SCAN+rVV10, from the forces and the Berry phases with atoms moved, for the relaxed crystal, in its magnetic order and averaged over that order's domains. Perturbation theory here doesn't take that functional with spin, so the electronic permittivity is PBEsol+U's, on the same structure. HSE06 gave no electronic permittivity. The response to a field didn't converge with the k-points of our usual mesh, and no finer one was run. So PBEsol stood in, with a U of 3.32 eV on Co. In our tests PBEsol+U's value was 8 to 34% above HSE06's in seven magnets, so it doesn't compare well with another crystal's in HSE06.", "Electronic permittivity ε∞, with the ions held: 12.68 in the plane of a and b and 13.39 along c, with a mean of 12.92. Well below the gap and above the vibrations, the mean gives a refractive index of 3.594, and the birefringence is 0.098, with the higher index for a field along c.", "Born charges in e, as means over directions: Cu +0.58, Co +1.28 (principal values +1.00, +1.42 and +1.42), Sn +3.25 (principal values +2.82, +3.47 and +3.47), S −1.42 (principal values −2.24, −1.16 and −0.86).", "Static permittivity, with the ions free and the cell held: 14.7 in the plane of a and b and 14.6 along c, with a mean of 14.7. Of the 1.75 that the ions add to the mean, 0.52 comes from the vibration at 333 cm⁻¹ (kinetic energy 82% S and 16% Sn), 0.42 from that at 263 cm⁻¹ (73% S and 23% Cu) and 0.24 from that at 320 cm⁻¹ (60% S and 29% Co). The lowest vibration that adds 0.1 or more is at 80 cm⁻¹ (47% Cu, 27% Sn and 17% S), and adds 0.10. The polar vibrations' mean frequency, weighted by what each adds and taken over inverse squares, is 188 cm⁻¹.", "Optical vibrations at Γ, without the longitudinal shift, in cm⁻¹: 80* (×2), 89, 109* (×2), 110*, 163*, 171* (×2), 263* (×2), 290, 293, 313, 317* (×2), 320*, 322, 333* (×2), 350*. Those marked * are infrared-active. The lowest one's kinetic energy is 47% Cu, 27% Sn and 17% S, and the highest one's 84% S. With the field that a long polar wave brings, the highest frequency in any direction is 351 cm⁻¹.", "For comparison, the crystal was relaxed again and calculated wholly in PBEsol, with a U of 3.32 eV on Co, without dispersion forces. Its volume there is 0.4% smaller. That gives a mean electronic permittivity of 13.15 and a static one of 15.0, with the lowest vibration at 80 cm⁻¹."], "on_the_method": {"caveats": ["Our DFT code calculated the vibrations at Γ and the Born charges in r²SCAN+rVV10, from the forces and the Berry phases with atoms moved, for the relaxed crystal, in its magnetic order and averaged over that order's domains. Perturbation theory here doesn't take that functional with spin, so the electronic permittivity is PBEsol+U's, on the same structure. HSE06 gave no electronic permittivity. The response to a field didn't converge with the k-points of our usual mesh, and no finer one was run. So PBEsol stood in, with a U of 3.32 eV on Co. In our tests PBEsol+U's value was 8 to 34% above HSE06's in seven magnets, so it doesn't compare well with another crystal's in HSE06."]}}, "run_times": {"this_calculation": ["Our DFT code, r²SCAN+rVV10 finite-difference Γ-point phonons with their ground state (16 atoms, 144 k-points, spin-polarised): 2.0 h on 16 vCPUs (Intel Xeon).", "Our DFT code, r²SCAN+rVV10 single point with Berry-phase polarisation, 25 runs (16 atoms, 7×7×7 k-mesh, spin-polarised): 4.1 to 19 min each on 16 vCPUs, summing to 3.6 h.", "Our DFT code, HSE06 single point (16 atoms, 30 k-points, spin-polarised): 1.7 min on 16 vCPUs (Intel Xeon).", "Our DFT code, HSE06 DFPT permittivity and Born charges with their ground state (16 atoms, 30 k-points, spin-polarised): 39 min on 32 vCPUs (AMD EPYC).", "Our DFT code, PBEsol+U single point, 6 runs (16 atoms, spin-polarised): from 8 s (25 k-points, light settings) to 22 s (30 k-points) on 4 vCPUs (Intel Xeon), summing to 82 s.", "Our DFT code, PBEsol+U single point, 3 runs (16 atoms, spin-polarised): from 18 s (192 k-points) to 38 s (144 k-points) on 16 vCPUs, summing to 76 s.", "Our DFT code, PBEsol+U search for the lowest filling of the orbitals, 3 runs (16 atoms, 15 k-points, spin-polarised, light settings): 14 to 21 s each on 4 vCPUs (Intel Xeon), summing to 55 s.", "Our DFT code, PBEsol+U single point with band energies, 4 runs (16 atoms, 144 k-points, spin-polarised): from 16 s (bands at 21 k-points) to 76 s (bands at 142 k-points) on 16 vCPUs, summing to 2.7 min.", "Our DFT code, PBEsol+U DFPT permittivity and Born charges with their ground state (16 atoms, 144 k-points, spin-polarised): 18 min on 32 vCPUs (AMD EPYC).", "Our DFT code, PBEsol+U relaxation (16 atoms, 64 k-points, spin-polarised, 5 steps): 16 s on 16 vCPUs (AMD EPYC).", "Our DFT code, PBEsol+U DFPT Γ-point phonons, permittivity and Born charges with their ground state (16 atoms, 144 k-points, spin-polarised): 34 min on 32 vCPUs (AMD EPYC).", "Together these used 141 vCPU-hours."]}}